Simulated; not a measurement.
{"formula": "MgNi4O8", "space_group": "R-3m", "property": "Bader charges", "method": {"name": "r²SCAN+U (U = 2.4 eV on Ni), with Bader's analysis of the density", "program": "our DFT code", "known_error": "In our tests on over 100 crystals, our DFT code's and VASP's mean charges of an element differed by 0.01 e in the median, and by about 0.3 e at most, in perchlorates, where our DFT code's match a calculation with all the electrons."}, "notes": ["Sites are numbered by element in the order of the structure's list, and are given only where an element's atoms differ by 0.05 e or more.", "A Bader charge is not an oxidation state: in a salt it's usually smaller, and in an alloy it also counts how the atoms share the space.", "Our own script averages the atoms' charges, and gives any maximum of the density on a bond between two like atoms of a non-metal or metalloid to those atoms.", "The remaining notes are on the crystal's structure and ground state.", "In our tests on oxides of divalent Mn or Ni, the gap in r²SCAN with a U was mostly too narrow, by up to 1.8 eV.", "r²SCAN+U can choose the wrong magnetic order, or give one to a crystal that really has none."], "structure": {"cell": {"a": 5.65, "c": 14.648}, "sites": [["Mg", "3a", 0, 0, 0], ["Ni", "3b", 0, 0, 0.5], ["Ni", "9d", 0.5, 0, 0.5], ["O", "6c", 0, 0, 0.2312], ["O", "18h", 0.154, 0.846, 0.098]], "relaxed_in": "r²SCAN+U (U = 2.4 eV on Ni)", "starting_structure": "a calculated one from the Materials Project"}, "values": {"mean_charges_e": {"Mg": 1.77, "Ni": 1.48, "O": -0.96}, "charges_of_unlike_sites_e": {"Ni1": 1.38, "Ni2": 1.52, "O1": -0.79, "O2": -1.02}, "mean_basin_volumes_Å3": {"Mg": 4.8, "Ni": 7.2, "O": 12.7}}, "ground_state": {"method": "r²SCAN+U", "program": "our DFT code", "energy_above_hull_meV_per_atom": 55, "magnetic_order": "antiferromagnetic"}, "run_times": {"this_property": ["Our DFT code, r²SCAN+U single point with Bader charges (26 atoms, 216 k-points, spin-polarised): 62 s on 16 vCPUs (AMD EPYC)."]}}